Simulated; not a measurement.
{"formula": "Rb2SrPbF6", "space_group": "Fm-3m", "property": "spin–orbit splittings at the band edges", "method": {"name": "r²SCAN with spin–orbit coupling", "program": "dft", "known_error": "In our tests on 11 semiconductors with no atom heavier than tellurium, r²SCAN's split-off energies were typically 5% under the measured ones (in Carrier and Wei, arXiv:cond-mat/0403409), while its gaps are usually too narrow, and its spin splittings have had only one test against measurement (Sakano et al., arXiv:1205.3005)."}, "notes": ["The bands, and so the gap, were made self-consistent with spin–orbit coupling, with no atom moved.", "The crystal has an inversion, which with time reversal keeps every level twofold, so no band's spins are split.", "The remaining notes are on the crystal's structure and ground state.", "Without spin–orbit coupling, the gap in r²SCAN of a halide of Tl or Pb is typically about 10% too narrow.", "With spin–orbit coupling a gap in r²SCAN is usually too narrow, so it needn't be nearer the real one than the gap without."], "structure": {"cell": {"a": 9.526}, "sites": [["Rb", "8c", 0.25, 0.25, 0.25], ["Sr", "4a", 0, 0, 0], ["Pb", "4b", 0.5, 0.5, 0.5], ["F", "24e", 0.2477, 0, 0]], "relaxed_in": "r²SCAN", "starting_structure": "a calculated one from the Alexandria database"}, "values": {"r²SCAN_gap_without_the_coupling_eV": 5.05, "r²SCAN_gap_with_the_coupling_eV": 4.74, "valence_top_at": "L", "conduction_bottom_at": "L", "valence_spin_splitting_meV": 0, "valence_spin_splitting_coefficient_α_eV_Å": 0, "conduction_spin_splitting_meV": 0, "conduction_spin_splitting_coefficient_α_eV_Å": 0}, "ground_state": {"method": "r²SCAN", "program": "dft", "energy_above_hull_meV_per_atom": 79, "magnetic_order": "none"}, "notes_on_the_results": {"notes": ["Without the coupling, neither edge is a threefold level that lies clear of the other bands, so no split-off energy is given."]}, "run_times": {"this_property": ["r²SCAN+SOC single point with band energies (10 atoms, 4×4×4 k-mesh, with a search for the band edges over many further k-points): 5 s on 16 vCPUs (Intel Xeon)."]}}